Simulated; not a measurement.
{"fragment": "SiH3SiHSiH3", "formula": "Si3H7", "covered_by": "(Cp)*, 6 in the cell, or 4.0 a nm²", "abbreviations": {"Cp": "cyclopentadienyl, C5H5"}, "face": "CoSi₂(111)", "about": "Part of a network of reactions for the thermal atomic layer deposition of CoSi2 on itself. The slab was cut from the crystal at rev-vdW-DF2's lattice (a = 5.349 Å), and is 10.7 Å thick, with its lowest 50% of atoms held and Si outermost. In rev-vdW-DF2 it had the lowest surface energy of 18 endings of 9 low-index faces that aren't polar, each in its smallest cell, at chemical potentials midway between those of the film's equilibria with its two neighbouring solids. In rev-vdW-DF2's tests of this slab with Cl, CO and an adatom, a finer k-mesh than the energies' moved an energy of adsorption by up to 0.02 eV (1.6%), a wider cell (where the site was the same) by 0.01 eV (1.2%), and more held layers by 0.09 eV (7.5%), where the percentages are of those energies' mean size.", "method": "Plane-wave PAW DFT in our DFT code. rev-vdW-DF2 made the structures and vibrations, from starts that learned potentials proposed, and r²SCAN+rVV10, optB88-vdW and RPBE are single points on those structures. optB88-vdW is close kin to rev-vdW-DF2, so their agreement shows little. RPBE has no dispersion, so it binds large fragments too weakly, to the slab and to each other. A star marks what is adsorbed. Energies are electronic, with no zero-point energy unless they say so. PET-MAD ran with D3 dispersion. The slab is Co48Si96, with its lowest 72 atoms held, in a cell of 1.49 nm² by 30 Å, with a dipole correction. Its k-mesh is 2×2 shifted for structures and 3×3 shifted for energies, which are extrapolated from a Gaussian smearing of 0.2 eV. Each energy had a search for lower electronic states. rev-vdW-DF2's also tested for a magnet, and the other methods have spin only where it found one. In a bond or a structure the slab's atoms are marked (s) and the layer's (l), and z is from the slab's highest atom under the layer alone. Atoms count as bonded within 1.22 times the sum of their covalent radii plus 0.1 Å, and hollows of different stacking aren't told apart. Wavenumbers are with the slab held still, so by the reduced mass the stretch of a bond to one of its atoms is too low, by up to about half where that atom is much the lighter. The layer is held still too, so the stretch of a heavy atom's bond to one of its light atoms can be several times too low. The layer's copies are spectators, and whatever the equation names is added to them. Every structure has that same count, which stay whole on the slab but are arranged anew, and its energy is taken against the layer alone, as its own search arranged it, which needn't be the lowest way. What is added can squeeze the spectators into the rest of a small cell, which can cost more than on a wide face at this coverage. Only a metal atom that is added, bare or in a complex, may bond to spectators, and not if one of its ligands is their like. Any other bond to one counts as another species, and so as another step. Whether such a layer would form, or last at a process's temperature, isn't tested here.", "the_layer_alone_in_rev-vdW-DF2": {"copies_by_their_bonds": {"C to 1 Si": 3, "C to 1 Co; C to 1 Si (×2)": 1, "C to 1 Co; C to 1 Co and 1 Si; C to 1 Si": 1, "C to 1 Co and 1 Si (×4); C to 1 Si": 1}}, "known_errors": ["Against 9 binding energies of H, O and small molecules on Ru, Rh and Ir, derived from measurements, the mean absolute error was 0.33 eV (29% of the mean size) in rev-vdW-DF2, 0.49 (43%) in r²SCAN+rVV10, 0.33 (29%) in optB88-vdW and 0.29 (25%) in RPBE. In rev-vdW-DF2, all of them were too strong. RPBE's error is mostly that of NH₃ and two alkanes, which it binds too weakly or not at all. In rev-vdW-DF2, 7 differences between them of over 0.2 eV (0.61 on average) were 25% off, and 100% had the right sign. So rev-vdW-DF2 missed our pass mark (0.2 eV and 25%, with differences under 50% off and 85% right in sign). Trends between faces are barely tested. No measured case had a halogen, a precursor or a large ligand, or was on Mo or a compound.", "That check is of clean faces. Among spectators only two values were checked, water's binding among O on Ru and CO's barrier to burning among O on Rh (with 0.44 of a layer, against the measured 0.5), and the mean absolute error was 0.18 eV (20% of the mean size) in rev-vdW-DF2, 0.33 (37%) in r²SCAN+rVV10, 0.18 (21%) in optB88-vdW and 0.27 (30%) in RPBE. These are too few for a pass.", "A lower arrangement may exist. A fragment that is no step's reactant has seldom had such a start.", "Of 161 random states and tops on covered faces, a search twice as long from another seed found one lower by over 0.1 eV for 29 (18%), by 1.12 eV at most, and only a higher one for 25. It found one for 1 of the 2 that had none.", "In 14 random cases with no spin in the narrower cells, VASP's r²SCAN+rVV10 gave the saddles' heights over their two ends within 0.008 eV of this program's on average (1.0% of their mean size), and 0.04 eV at worst."], "search": "The learned potential PET-MAD relaxed 68 starts, and then 32 changes to the lowest. Some were set aside, as it bonded to a spectator (10 starts); a spectator rose out of contact with the slab (8 starts); it broke up (7 starts); two spectators came within bonding distance (3 starts); a spectator broke up (1 start). Another learned potential relaxed the lowest again. DFT relaxed 4 of the proposed structures.", "reaction": "3 SiH4(g) → SiH3SiHSiH3* + 2.5 H2(g)", "its_energy_eV": {"covered": {"rev-vdW-DF2": 0.03, "r²SCAN+rVV10": 0.11, "optB88-vdW": -0.18, "RPBE": 1.75, "range": "1.93 eV, 373% of their mean size (0.29 eV without RPBE)", "signs": "differ"}, "clean": {"rev-vdW-DF2": -1.52, "r²SCAN+rVV10": -1.9, "optB88-vdW": -1.25, "RPBE": -0.5}}, "rise_from_the_clean_face_eV": {"rev-vdW-DF2": 1.55, "r²SCAN+rVV10": 2.01, "optB88-vdW": 1.07, "RPBE": 2.25, "range": "1.18 eV, 69% of their mean size (0.94 eV without RPBE)", "signs": "agree"}, "in_rev-vdW-DF2": {"bonded": "Si to 1 Co and 1 Si; H to 1 Co; Si to 1 Co and 2 Si", "bonded_on_the_clean_face": "Si to 1 Co and 1 Si (×2); H to 1 Co and 1 Si", "bonds_to_the_slab_Å": {"Si1–Si(s)": [2.31], "Si1–Co(s)": [2.37], "H3–Co(s)": [1.51], "Si5–Co(s)": [2.27], "Si5–Si(s)": [2.46, 2.89]}, "own_bonds_Å": {"Si1–H2": 1.49, "Si1–H4": 1.48, "Si1–Si5": 2.6, "Si5–H6": 1.5, "Si5–Si7": 2.36, "Si7–H8": 1.5, "Si7–H9": 1.5, "Si7–H10": 1.49}, "bader_charge_e": -0.05, "bader_charges_e": {"Si1": 1.36, "Si5": 0.71, "Si7": 1.94}, "work_function_eV": {"the_layer_alone": 4.06, "with_it": 4.19}, "wavenumbers_cm-1": "79 94 138 156 198 204 224 254 342 395 442 447 480 485 502 572 686 717 736 837 878 903 914 1911 2095 2115 2122 2131 2167 2231", "to_the_nearest_spectators_Å": ["H2–H(l) 1.72", "H6–H(l) 2.01", "H10–H(l) 2.35"], "structure_Å": "Si1 0.00 0.00 1.63; H2 0.68 0.85 2.64; H3 -0.96 1.54 0.96; H4 -0.96 -0.88 2.33; Si5 2.20 -1.36 1.37; H6 1.72 -2.75 1.69; Si7 2.85 -0.62 3.52; H8 4.14 -1.25 3.97; H9 1.77 -1.05 4.45; H10 3.00 0.86 3.61; Co(s) -0.59 1.04 -0.42; Si(s) 0.57 -0.92 -0.42; Co(s) 2.80 -0.95 -0.78; Si(s) 4.08 -2.80 -0.28; H(l) 0.78 2.55 2.39; H(l) 2.08 -4.70 1.98; H(l) 4.77 2.17 4.42"}, "notes": ["Some of the clean face's values are from a cell of another width."], "doubts": ["Some of these results are doubtful; see the notes after them."], "notes_on_the_results": {"doubts": ["SiH3SiHSiH3* is 0.21 eV higher in rev-vdW-DF2 in the lowest pose found with no bond past the usual limit.", "SiH3SiHSiH3* on the clean face is 0.40 eV higher in rev-vdW-DF2 in the lowest pose found with no bond past the usual limit.", "In rev-vdW-DF2 1 of 6 starts of SiH3SiHSiH3* on the clean face didn't stay as they were. The lowest of those became SiH3SiHSiH2* + H*, 0.01 eV below the given state, which may be short-lived."]}, "run_times": ["a search for a fragment's layers with the learned potential PET-MAD (244 atoms): 6,794 s on 16 vCPUs (AMD EPYC).", "anneals by molecular dynamics, and relaxations with a learned potential, and not DFT (204 atoms): 115 s on one shared H100.", "relaxations with a learned potential, and not DFT, 2 runs (204 to 214 atoms): 3 s each on one shared H100.", "rev-vdW-DF2 relaxation of a slab in our DFT code, 9 runs (204 to 214 atoms): 220 to 927 s each on 16 vCPUs (AMD EPYC, Intel Xeon).", "rev-vdW-DF2 single point on a slab in our DFT code, with a search for lower electronic states, 2 runs (204 to 214 atoms): 369 to 389 s each on 32 vCPUs (AMD EPYC).", "a search for a fragment's poses with the learned potential PET-MAD (154 atoms): 674 s on 16 vCPUs (AMD EPYC).", "a search for a fragment's poses among spectators with the learned potential PET-MAD (214 atoms): 1,362 s on 16 vCPUs (Intel Xeon).", "r²SCAN+rVV10 single point on a slab in our DFT code, with a search for lower electronic states, 2 runs (204 to 214 atoms): 197 to 227 s each on 32 vCPUs (AMD EPYC).", "optB88-vdW single point on a slab in our DFT code, with a search for lower electronic states, 2 runs (204 to 214 atoms): 70 to 91 s each on 32 vCPUs (AMD EPYC, Intel Xeon).", "RPBE single point on a slab in our DFT code, with a search for lower electronic states, 2 runs (204 to 214 atoms): 59 to 85 s each on 32 vCPUs (AMD EPYC, Intel Xeon).", "rev-vdW-DF2 single point on a slab in our DFT code, with a search for lower electronic states (204 atoms): 80 s on 16 vCPUs (AMD EPYC).", "rev-vdW-DF2 force constants of an adsorbate by finite differences in our DFT code, 2 runs (214 atoms): 790 to 886 s each on 16 vCPUs (AMD EPYC)."]}